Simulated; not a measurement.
{"formula": "VOF2", "space_group": "P1", "property": "electric field gradients and quadrupole couplings", "method": {"name": "r²SCAN+U (U = 1 eV on V)", "program": "dft", "known_error": "In our tests on 74 crystals, none a known magnet or with a U, 83 quadrupole couplings lay typically 10% from the measured ones, but small ones can be far off, and in four salts with nearly degenerate d orbitals Fe's Mössbauer splittings were mostly 1.6 to 3 times too large."}, "notes": ["The gradients are for atoms at rest. Vzz is the tensor's principal value of largest size. A coupling is the size of eQVzz/h, for the isotope's tabulated quadrupole moment Q (Stone, IAEA, INDC(NDS)-0833, 2021). A site's number counts its element's sites in the structure's order.", "The gradients are those of the magnetic state, whose order, uneven filling of the orbitals or slight distortion can give a site a gradient or an asymmetry that the structure's symmetry forbids. Where it makes a site's atoms differ, the largest is given. An NQR line leaves out the hyperfine field of that order, which would split it.", "The remaining notes are on the crystal's structure and ground state.", "In our tests on five chlorides and bromides, the gap in r²SCAN with a U was up to 1.5 eV too narrow. We have tested no fluoride, whose gap may be several eV too narrow.", "r²SCAN+U can choose the wrong magnetic order, or give one to a crystal that really has none.", "With a U, an order of the d orbitals can distort a crystal far more than it really does."], "caution": "Some of these results are doubtful; see the notes after them.", "structure": {"cell": {"a": 5.115, "b": 5.13, "c": 13.118, "alpha": 89.2, "beta": 89.74, "gamma": 60.23}, "sites": [["V", "1a", 0, 0, 0], ["V", "1a", 0.0259, 0.9787, 0.5051], ["V", "1a", 0.3261, 0.316, 0.3429], ["V", "1a", 0.3804, 0.3306, 0.8347], ["V", "1a", 0.6473, 0.6307, 0.1712], ["V", "1a", 0.7239, 0.643, 0.6671], ["O", "1a", 0.1241, 0.2318, 0.4201], ["O", "1a", 0.3731, 0.7253, 0.09], ["O", "1a", 0.4456, 0.5426, 0.758], ["O", "1a", 0.6024, 0.4154, 0.2543], ["O", "1a", 0.7083, 0.2181, 0.9266], ["O", "1a", 0.9316, 0.7202, 0.591], ["F", "1a", 0.0157, 0.5831, 0.2542], ["F", "1a", 0.0332, 0.3657, 0.7585], ["F", "1a", 0.1062, 0.6341, 0.9266], ["F", "1a", 0.2897, 0.055, 0.9237], ["F", "1a", 0.2945, 0.6488, 0.4223], ["F", "1a", 0.3487, 0.9092, 0.5952], ["F", "1a", 0.4348, 0.9898, 0.248], ["F", "1a", 0.6302, 0.9556, 0.7638], ["F", "1a", 0.7032, 0.0492, 0.417], ["F", "1a", 0.7561, 0.3075, 0.589], ["F", "1a", 0.7882, 0.8927, 0.095], ["F", "1a", 0.9542, 0.3178, 0.093]], "relaxed_in": "r²SCAN+U (U = 1 eV on V)", "starting_structure": "a calculated one from the Materials Project"}, "values": {"sites": {"V1": {"Vzz_1e21_V_per_m2": -2.86, "asymmetry": 0.33, "Vzz_axis": "at 86° to its shortest bond (to O)", "isotope": "51V", "quadrupole_coupling_size_MHz": 3.6, "highest_NQR_line_MHz": 0.763}, "V2": {"Vzz_1e21_V_per_m2": -12.4, "asymmetry": 0.06, "Vzz_axis": "towards a neighbouring O", "isotope": "51V", "quadrupole_coupling_size_MHz": 15.6, "highest_NQR_line_MHz": 3.33}, "V3": {"Vzz_1e21_V_per_m2": 1.34, "asymmetry": 0.68, "Vzz_axis": "at 83° to its shortest bond (to O)", "isotope": "51V", "quadrupole_coupling_size_MHz": 1.68, "highest_NQR_line_MHz": 0.343}, "V4": {"Vzz_1e21_V_per_m2": -1.86, "asymmetry": 0.25, "Vzz_axis": "at 83° to its shortest bond (to O)", "isotope": "51V", "quadrupole_coupling_size_MHz": 2.34, "highest_NQR_line_MHz": 0.498}, "V5": {"Vzz_1e21_V_per_m2": 7.65, "asymmetry": 0.97, "isotope": "51V", "quadrupole_coupling_size_MHz": 9.61, "highest_NQR_line_MHz": 1.85}, "V6": {"Vzz_1e21_V_per_m2": 0.63, "asymmetry": 0.53, "Vzz_axis": "at 26° to its shortest bond (to O)", "isotope": "51V", "quadrupole_coupling_size_MHz": 0.798, "highest_NQR_line_MHz": 0.166}, "O1": {"Vzz_1e21_V_per_m2": 0.8, "asymmetry": 0.34, "isotope": "17O", "quadrupole_coupling_size_MHz": 0.496, "highest_NQR_line_MHz": 0.146}, "O2": {"Vzz_1e21_V_per_m2": -4.21, "asymmetry": 0.44, "isotope": "17O", "quadrupole_coupling_size_MHz": 2.61, "highest_NQR_line_MHz": 0.755}, "O3": {"Vzz_1e21_V_per_m2": -0.88, "asymmetry": 0.34, "isotope": "17O", "quadrupole_coupling_size_MHz": 0.548, "highest_NQR_line_MHz": 0.161}, "O4": {"Vzz_1e21_V_per_m2": -4.44, "asymmetry": 0.43, "isotope": "17O", "quadrupole_coupling_size_MHz": 2.75, "highest_NQR_line_MHz": 0.797}, "O5": {"Vzz_1e21_V_per_m2": -2.02, "asymmetry": 0.45, "isotope": "17O", "quadrupole_coupling_size_MHz": 1.25, "highest_NQR_line_MHz": 0.361}, "O6": {"Vzz_1e21_V_per_m2": -0.56, "asymmetry": 0.73, "isotope": "17O", "quadrupole_coupling_size_MHz": 0.349, "highest_NQR_line_MHz": 0.096}, "F1": {"Vzz_1e21_V_per_m2": 11.0, "asymmetry": 0.13}, "F2": {"Vzz_1e21_V_per_m2": 11.1, "asymmetry": 0.29}, "F3": {"Vzz_1e21_V_per_m2": 12.2, "asymmetry": 0.16}, "F4": {"Vzz_1e21_V_per_m2": 10.5, "asymmetry": 0.16}, "F5": {"Vzz_1e21_V_per_m2": 10.8, "asymmetry": 0.34}, "F6": {"Vzz_1e21_V_per_m2": 11.3, "asymmetry": 0.29}, "F7": {"Vzz_1e21_V_per_m2": 13.9, "asymmetry": 0.09}, "F8": {"Vzz_1e21_V_per_m2": 12.8, "asymmetry": 0.06}, "F9": {"Vzz_1e21_V_per_m2": 11.2, "asymmetry": 0.32}, "F10": {"Vzz_1e21_V_per_m2": 10.7, "asymmetry": 0.32}, "F11": {"Vzz_1e21_V_per_m2": 11.8, "asymmetry": 0.11}, "F12": {"Vzz_1e21_V_per_m2": 12.0, "asymmetry": 0.31}}}, "ground_state": {"method": "r²SCAN+U", "program": "dft", "energy_above_hull_meV_per_atom": 31, "magnetic_order": "ferrimagnetic", "kind_of_order_is_decided_in_this_method": false}, "notes_on_the_results": {"notes": ["By Löwdin's projections, V1's d orbitals hold 3.06 electrons, and dxy + dx²−y² − (dxz + dyz)/2 − dz² is −0.17, with z along the axis of Vzz; V2's d orbitals hold 3.08 electrons, and dxy + dx²−y² − (dxz + dyz)/2 − dz² is −0.76, with z along the axis of Vzz; V5's d orbitals hold 3.09 electrons, and dxy + dx²−y² − (dxz + dyz)/2 − dz² is +0.28, with z along the axis of Vzz. These counts move charge from anions to cations, so they compare only between sites with like neighbours, and to about 0.03 electron. A positive imbalance makes Vzz more positive, but uneven p orbitals, which aren't counted, often outweigh it.", "Where the asymmetry is near 1, Vzz's sign and axis say little.", "The remaining notes are on the crystal's structure and ground state.", "The crystal's relaxation began in space group P-1 with 24 atoms in the primitive cell, and didn't keep that symmetry.", "The crystal lies 31 meV per atom above another structure of this formula, one from our own calculations in space group Cc.", "The magnetic order is undecided, since the order that was lowest in rougher runs has no final run on this structure.", "The pattern of the opposed spins is in doubt, since the order that was lowest in rougher runs seems to lack a change of structure by which the ground state gained.", "The electrons with a U may settle in several states, and this is the lowest that a search found in this cell."]}, "run_times": {"this_property": ["r²SCAN+U single point with electric field gradients (24 atoms, 192 k-points, spin-polarised): 74 s on 16 vCPUs (AMD EPYC).", "r²SCAN+U single point (24 atoms, 192 k-points, spin-polarised): 4.8 min on 16 vCPUs (Intel Xeon).", "Together these used 97 vCPU-minutes."]}}